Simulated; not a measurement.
{"formula": "Ag2ZnSnS4", "space_group": "I-4", "property": "point defect", "of": {"defect": "Sb on Sn's site"}, "method": {"name": "r²SCAN supercell at one k-point, searched from several starting structures in PBEsol, corrected for its size, and set against HSE06's band edges", "program": "VASP 6.6.1, with our DFT code for the band edges and the permittivity, and pydefect 0.10.1 for the correction"}, "notes": ["Charges from +1 to −1 were calculated, in a supercell of 48 atoms whose images lie 10.7 Å apart. There, at one mean-value k-point, away from Γ, VASP relaxed eleven defect structures with PBEsol, and then, with r²SCAN, the best at each charge that the defect held. A relaxation stops, often at its first step in the second functional, once it is predicted to gain under 4 meV more in the first or 8 meV in the second, and that gain is counted. One that runs out of steps may have up to 50 meV left. The size correction (after Kumagai and Oba) uses a static permittivity of 9.5 to 9.9 by axis.", "The remaining notes are on the crystal's structure and ground state.", "r²SCAN puts Cu's and Ag's filled d levels too high, so such a compound's gap is typically 0.6 to 1.1 eV too narrow, and can close."], "caution": "Some of these results are doubtful; see the notes after them.", "values": {"host_band_gap_eV": 1.63, "stable_charges": [1, 0, -1], "transition_levels": [{"charges": "+1/0", "above_valence_band_eV": 1.02, "below_conduction_band_eV": 0.61}, {"charges": "0/-1", "above_valence_band_eV": 1.46, "below_conduction_band_eV": 0.17}], "formation_energy_with_fermi_level_at_valence_band_top_eV": {"+1": -0.19, "0": 0.83, "-1": 2.29}, "formation_energy_with_fermi_level_in_mid_gap_eV": 0.62, "growth_for_these_energies": {"favours_the_defect": "most", "chemical_potentials_from_elements_at_0_K_eV": {"Sb": -0.81, "Sn": -1.55}, "in_equilibrium_with": ["solid ZnS from the Materials Project", "solid AgS₂ (structure by analogy)", "solid AgSbS₂ from the Materials Project", "solid Ag₃SbS₃ from the Materials Project"]}, "unpaired_electrons": {"+1": 0, "0": 1, "-1": 0}, "capture_of_a_carrier": {"charge_before": 0, "captures": "hole", "zero_phonon_line_eV": 1.02, "relaxation_energy_eV": 0.35, "mean_phonon_energy_meV": 30, "huang_rhys_factor": 11.7, "classical_barrier_to_nonradiative_capture_eV": 0.31, "emission_peak_if_radiative_eV": 0.67, "emission_width_at_300_K_eV": 0.34}}, "structure": {"cell": {"a": 5.818, "c": 10.861}, "sites": [["Ag", "2a", 0, 0, 0], ["Ag", "2c", 0, 0.5, 0.25], ["Zn", "2b", 0, 0, 0.5], ["Sn", "2d", 0, 0.5, 0.75], ["S", "8g", 0.2238, 0.2448, 0.6213]], "relaxed_in": "r²SCAN", "starting_structure": "a calculated one from the Alexandria database"}, "ground_state": {"method": "r²SCAN", "program": "our DFT code", "energy_above_hull_meV_per_atom": 0, "magnetic_order": "none"}, "notes_on_the_results": {"notes": ["Aligned by the mean electrostatic potential, HSE06's valence-band top lies 0.48 eV below r²SCAN's, and its conduction-band bottom 0.20 eV above r²SCAN's, whose gap is 0.95 eV with the supercell's settings. These values leave out spin–orbit coupling, which hardly changes the ground state's gap. Unless it is said below, a deep level stays put while those edges move, so its depth changes by that edge's shift.", "At a charge of +1, it has 4 S at 2.40 Å, where Sn had 4 S at 2.42 Å. At a charge of 0, with one unpaired electron and 83% of the atoms' spin on four S and one Sb, it has 4 S at 2.51 Å, where Sn had 4 S at 2.42 Å. At a charge of −1, it has 4 S at 2.60 to 2.67 Å, where Sn had 4 S at 2.42 Å.", "At a charge of 0 the defect can capture a hole from the valence-band top, which frees 1.02 eV. The atoms then move, by 2.3 amu^½ Å in mass-weighted distance, and give 0.35 eV to phonons, so the emission peaks at 0.67 eV. Of that relaxation, 0.07 eV is the correction for the cell's size, mostly for the ions' polarisation beyond it. The motion and its forces are only those within the cell. By the forces that set off that motion, the phonons' mean energy is 30 meV, and so the Huang–Rhys factor is 12. That makes the band 0.24 eV wide at half its height in the cold, and 0.34 eV at 300 K. The two states' parabolas cross 0.31 eV up, which is the classical barrier to capture without light. Any error in HSE06's gap passes into these energies. Stiff modes rule the phonons' mean energy, so the Huang–Rhys factor is a lower bound. In our tests in GaN, this method's emission peaks were 0.15 to 0.9 eV too low.", "These further numbers aren't settled. At a charge of 0 the search for a trapped electron found one that is bound by 0.73 eV, but only 17% of it lies on its leading atom. The distortion that traps the electron costs 0.33 eV, so that its light would peak at 0.58 eV.", "With the Fermi level less than 0.19 eV above the valence-band top its energy is below zero, so it would form until it had pushed the Fermi level back.", "The level (0/−1) lies inside r²SCAN's own conduction band, and would leave the gap if it moved with that edge to HSE06's. Only the nearest neighbours are listed, so longer bonds may be left out."], "on_the_method": {"known_error": "Twenty donors' levels were 0.15 eV from measured ones on average, but the seven deeper than 0.1 eV were 0.4 off and the worst 1.4; formation energies were 0.5 eV off for Schottky and Frenkel pairs, nearly all in halides, and a like calculation of neutral oxygen vacancies was 0.8 eV off."}}, "run_times": {"this_property": ["Our DFT code, r²SCAN single point (8 atoms, 4×4×4 k-mesh): 9 s on 4 vCPUs (AMD EPYC).", "Our DFT code, HSE06 single point with band energies (8 atoms, 75 k-points, bands at 1 k-point): 49 s on 16 vCPUs (AMD EPYC).", "Our DFT code, r²SCAN single point with band energies (8 atoms, 5×5×5 k-mesh, bands at 4 k-points): 9 s on 4 vCPUs (AMD EPYC).", "Our DFT code, r²SCAN DFPT Γ-point phonons, permittivity and Born charges with their ground state (8 atoms, 128 k-points, 432-point k-mesh for the density and further k-points of its own for the field's response): 92 s on 16 vCPUs (AMD EPYC).", "pydefect, finite-size charge corrections, 16 runs: 2 to 4 s each on 4 vCPUs, summing to 41 s.", "Its runs, timed or not, include those on the perfect crystal, and any on an element, but not those behind its hull of competing phases."]}}